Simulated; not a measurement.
{"material": "P4/mmm TiAlN₂(001) [rock salt (100)] on Fd-3m TiW(100) [bcc (100)]", "family": "joints between two conductors", "design": {"substrate": "TiW", "film": "TiAlN2", "fit": 1}, "method": "One abrupt interface between two stoichiometric slabs in vacuum, at 0 K, with the film strained to the substrate. Indices are on the axes of each space group's standard setting. Each crystal was relaxed beforehand in r²SCAN+rVV10 in VASP. The learned potential PET-MAD ranked its faces and endings, and with D3 chose the arrangement, and but for magnetic metals and some other magnets set the film's thinning and inner displacements and each slab's far face, which DFT holds as they are. r²SCAN+rVV10 in our DFT code (PAW, 480 eV, dipole correction) relaxed up to 6 Å on each side of the interface, and the same atoms of each slab alone, for up to three pairs of endings. The values are those of the pair with the highest work of separation less the cost of its two cuts, which is the potential's less what the bare slabs gain in DFT.", "check_against_measurements": {"summary": "The works were compared with published values for 30 pairs. The 6 pairs of solid elements, whose values rest on estimated surface energies, were 0.27 J/m² off (root mean square), but the 24 of a metal on a carbide, nitride or boride, mostly measured as liquid drops and then raised by 28% (the median by which the solid metals' calculated surface energies exceed their liquids' measured surface tensions), were 1.3 J/m² too high on average, and their differences hardly beat predicting none (1.15 against 1.26 J/m²). The work functions of 41 faces, nearly all of elements, were 0.31 eV off, and 0.11 eV too low on average. Works between other compounds, and the distance, are unchecked. About a fifth of the library was added after this comparison: most of its magnets, ordered alloys and semimetals, every crystal of over 24 atoms, and those with Pr, Nd or a noble gas.", "properties": {"work of separation": {"bar": "missed, with an error in a change of 1.18 J/m², against a bar of 0.45 and 1.44 for predicting no change", "least_change_taken_as_resolved": "1.45 J/m²"}, "contact potential": {"bar": "missed, with an error in a change of 0.41 eV, against a bar of 0.30 and 0.82 for predicting no change", "least_change_taken_as_resolved": "0.45 eV"}}}, "warnings": ["Under this face, TiAlN₂'s ordered cell has planes with unlike shares of Al and Ti, where a random alloy's are alike. So its bare levels and the values belong to this ordering and ending, and needn't be the alloy's.", "TiW is a small ordered cell, which stands for a crystal whose mixed atoms are usually disordered.", "TiAlN₂ is a small ordered cell, which stands for a crystal whose mixed atoms are usually disordered.", "Nothing tests how far the two crystals would react in time, or whether this interface could be grown. Other faces, endings or oxygen contents can give very different values."], "substrate": {"formula": "TiW", "space_group": "Fd-3m", "lattice_lengths_A": [6.341, 6.341, 6.341], "face": "(100)", "cells_in_the_ending": 1, "outer_planes_before_relaxing": "TiW, TiW at 1.6 Å", "on_the_relaxed_bare_face": "each element's outermost atom lies at a depth of 0.0 Å for Ti and 0.2 Å for W", "bare_work_function_eV": 3.83}, "film": {"formula": "TiAlN2", "space_group": "P4/mmm", "lattice_lengths_A": [2.923, 2.923, 4.207], "face": "(001)", "cells_in_the_ending": 1, "outer_planes_before_relaxing": "TiN, AlN at 2.1 Å", "on_the_relaxed_bare_face": "each element's outermost atom lies at a depth of 0.0 Å for N, 0.1 Å for Ti and 2.2 Å for Al", "note": "The lattice lengths are the unstrained crystal's, and the bare levels the strained film's.", "bare_work_function_eV": 1.58}, "fit": "5 cells of TiAlN₂(001) on 2 of TiW(100), with [2-10] along [001], in 40.2 Å² and 92 atoms; the film is strained by −3.0% and −3.0% in the plane and +2.8% along its normal", "values": {"work_of_separation_J_per_m2": 3.21, "shortest_distance_across_A": 2.33, "contact_potential_eV": -2.25}, "standard_errors": {}, "definitions": {"work_of_separation_J_per_m2": "The energy to part the interface into two relaxed slabs, with the film still strained.", "shortest_distance_across_A": "The shortest distance between an atom of the substrate and one of the film.", "contact_potential_eV": "The film's work function less the substrate's, on the bare faces that join."}, "search": ["the learned potential PET-MAD, with D3's dispersion, relaxed 32 placings of 2 pairs of endings, and has a work of separation of 3.26 J/m² for this one", "TiW ends, before relaxing and in one cell of its face, in TiW, TiW at 1.6 Å", "TiAlN₂ ends, before relaxing and in one cell of its face, in TiN, AlN at 2.1 Å", "TiW's indices are on its ordered cell's axes, and its (100) is the (100) face of its parent bcc", "TiAlN₂'s indices are on its ordered cell's axes, and its (001) is the (100) face of its parent rock salt"], "other_endings": ["in the same DFT with TiAlN₂ ending in AlN, TiN at 2.1 Å, which ranks 1.02 J/m² behind: contact potential −1.48 eV and work of separation 2.20 J/m², with a bare work function of 2.35 eV for TiAlN₂ and N–Ti nearest across (its joined cell's furthest atom, of Al, moved 0.54 Å)"], "bonding": "shortest distance across 2.33 Å (N–Ti, the film's atom first); contacts within 1.17 times their covalent radii and 0.7 Å of both atoms' shortest: N–Ti 5.0 per nm² at 2.33 Å, N–W 5.0 per nm² at 2.35 Å, Ti–W 17.4 per nm² at 2.54–3.37 Å, Ti–Ti 14.9 per nm² at 2.56–2.87 Å", "structure": {"cell_A": [[4.484, 4.484, 0.0], [-4.484, 4.484, 0.0], [0.0, 0.0, 38.4]], "symbols": "Ti W Ti W Ti W Ti W Ti W Ti W Ti W Ti W Ti W Ti W Ti W Ti W Ti W Ti W Ti W Ti W Al N Ti N Al N Ti N Al N Ti N Al N Ti N Al N Ti N Al N Ti N Al N Ti N Al N Ti N Al N Ti N Al N Ti N Al N Ti N Al N Ti N Al N Ti N Al N Ti N Al N Ti N", "substrate_atoms": 32, "positions_from_the_learned_potential_A": [[-2.24, 4.48, 7.17], [-0.0, 2.24, 7.42], [-2.24, 6.72, 8.75], [0.0, 8.97, 8.77], [-0.0, 2.24, 10.34], [-2.24, 4.48, 10.38], [0.0, 0.0, 11.94], [2.24, 2.24, 11.94], [-2.24, 4.49, 13.51], [0.0, 2.24, 13.52], [2.23, 2.24, 15.11], [0.0, 8.93, 15.1], [0.0, 2.25, 16.56], [-2.24, 4.49, 16.74], [0.06, 8.51, 18.3], [1.76, 2.2, 18.27], [2.25, 4.48, 7.17], [-0.0, 6.73, 7.42], [2.24, 6.72, 8.75], [0.0, 4.48, 8.77], [-0.0, 6.73, 10.34], [2.24, 4.48, 10.38], [-0.0, 4.48, 11.94], [2.24, 6.73, 11.94], [2.24, 4.49, 13.52], [0.0, 6.73, 13.52], [-2.23, 2.25, 15.11], [-0.01, 4.53, 15.1], [0.0, 6.73, 16.65], [2.24, 4.49, 16.72], [-0.06, 4.95, 18.3], [-1.76, 2.28, 18.27], [-0.45, 5.38, 31.15], [0.44, 3.59, 31.23], [0.45, 3.59, 29.02], [-0.45, 5.38, 29.02], [-0.45, 5.38, 26.89], [0.45, 3.59, 26.89], [0.44, 3.58, 24.74], [-0.45, 5.38, 24.8], [-0.46, 5.37, 22.53], [0.42, 3.57, 22.66], [0.48, 3.57, 20.41], [-0.44, 5.36, 20.5], [2.24, 4.49, 31.15], [-1.35, 7.17, 31.23], [-1.34, 7.17, 29.02], [2.24, 4.48, 29.02], [2.24, 4.48, 26.89], [-1.35, 7.17, 26.89], [-1.34, 7.16, 24.74], [2.24, 4.48, 24.76], [2.24, 4.49, 22.66], [-1.33, 7.14, 22.66], [-1.34, 7.2, 20.41], [2.24, 4.48, 20.82], [-1.35, 2.69, 31.15], [-0.45, 0.9, 31.23], [-0.45, 0.9, 29.02], [-1.34, 2.69, 29.02], [-1.35, 2.69, 26.89], [-0.45, 0.9, 26.89], [-0.44, 0.9, 24.74], [-1.35, 2.69, 24.8], [-1.36, 2.7, 22.54], [-0.42, 0.91, 22.66], [-0.48, 0.91, 20.42], [-1.36, 2.69, 20.52], [1.34, 1.8, 31.15], [-2.25, 4.48, 31.23], [-2.24, 4.48, 29.02], [1.35, 1.79, 29.02], [1.34, 1.79, 26.89], [-2.24, 4.48, 26.89], [-2.24, 4.48, 24.74], [1.35, 1.79, 24.8], [1.36, 1.79, 22.54], [-2.24, 4.48, 22.62], [-2.24, 4.48, 20.19], [1.36, 1.79, 20.52], [0.45, 8.07, 31.15], [1.34, 6.28, 31.23], [1.35, 6.28, 29.02], [0.45, 8.07, 29.02], [0.45, 8.07, 26.89], [1.34, 6.28, 26.89], [1.34, 6.29, 24.74], [0.45, 8.07, 24.8], [0.46, 8.09, 22.53], [1.33, 6.31, 22.65], [1.33, 6.26, 20.42], [0.44, 8.09, 20.5]], "relaxed_positions_A": [[-2.24, 4.48, 7.17], [-0.0, 2.24, 7.42], [-2.24, 6.72, 8.75], [0.0, 8.97, 8.77], [-0.0, 2.24, 10.34], [-2.24, 4.48, 10.38], [0.0, 0.0, 11.94], [2.24, 2.24, 11.94], [-2.24, 4.48, 13.53], [0.0, 2.24, 13.52], [2.24, 2.26, 15.11], [-0.0, 8.94, 15.11], [0.0, 2.24, 16.6], [-2.24, 4.48, 16.75], [0.07, 8.53, 18.29], [1.79, 2.2, 18.28], [2.25, 4.48, 7.17], [-0.0, 6.73, 7.42], [2.24, 6.72, 8.75], [0.0, 4.48, 8.77], [-0.0, 6.73, 10.34], [2.24, 4.48, 10.38], [0.0, 4.48, 11.94], [2.24, 6.73, 11.94], [2.24, 4.48, 13.52], [0.0, 6.73, 13.52], [-2.24, 2.23, 15.11], [0.0, 4.51, 15.11], [0.0, 6.73, 16.67], [2.24, 4.48, 16.76], [-0.07, 4.92, 18.29], [-1.79, 2.29, 18.28], [-0.45, 5.38, 31.26], [0.44, 3.59, 31.35], [0.45, 3.59, 29.13], [-0.45, 5.38, 29.13], [-0.45, 5.38, 27.0], [0.45, 3.59, 27.0], [0.44, 3.58, 24.82], [-0.45, 5.38, 24.91], [-0.46, 5.37, 22.55], [0.42, 3.57, 22.72], [0.48, 3.57, 20.39], [-0.45, 5.35, 20.55], [2.24, 4.49, 31.26], [-1.35, 7.18, 31.35], [-1.34, 7.17, 29.13], [2.24, 4.48, 29.13], [2.24, 4.48, 27.0], [-1.35, 7.17, 27.0], [-1.34, 7.16, 24.82], [2.24, 4.48, 24.83], [2.24, 4.48, 22.68], [-1.33, 7.15, 22.72], [-1.33, 7.19, 20.36], [2.24, 4.48, 20.82], [-1.35, 2.69, 31.26], [-0.45, 0.9, 31.35], [-0.45, 0.9, 29.13], [-1.34, 2.69, 29.13], [-1.35, 2.69, 27.0], [-0.45, 0.9, 27.0], [-0.44, 0.9, 24.82], [-1.35, 2.69, 24.9], [-1.36, 2.7, 22.56], [-0.42, 0.91, 22.72], [-0.48, 0.92, 20.39], [-1.36, 2.69, 20.55], [1.34, 1.8, 31.26], [-2.25, 4.49, 31.35], [-2.24, 4.48, 29.13], [1.35, 1.79, 29.13], [1.34, 1.79, 27.0], [-2.24, 4.48, 27.0], [-2.24, 4.48, 24.82], [1.35, 1.8, 24.9], [1.36, 1.78, 22.56], [-2.24, 4.48, 22.7], [-2.24, 4.48, 20.11], [1.36, 1.79, 20.55], [0.45, 8.07, 31.26], [1.34, 6.28, 31.35], [1.35, 6.28, 29.13], [0.45, 8.07, 29.13], [0.45, 8.07, 27.0], [1.34, 6.28, 27.0], [1.34, 6.29, 24.82], [0.45, 8.08, 24.91], [0.46, 8.09, 22.55], [1.33, 6.3, 22.72], [1.33, 6.26, 20.36], [0.45, 8.1, 20.55]], "largest_force_eV_per_A": 0.051}, "run_times": ["structure search with the learned potential PET-MAD and D3 (92 atoms): 151 s on 16 vCPUs (AMD EPYC).", "r²SCAN+rVV10 relaxation of a slab in our DFT code, 5 runs (32 to 92 atoms): 56 to 454 s each on 16 vCPUs (AMD EPYC, Intel Xeon).", "r²SCAN+rVV10 single point of a slab in our DFT code, 5 runs (32 to 92 atoms): 49 to 203 s each on 16 vCPUs (AMD EPYC)."]}